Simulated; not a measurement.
{"material": "amorphous Si₂Sm₂O₇ on GaN", "family": "amorphous insulators on GaN and silicon carbide", "design": {"channel": "GaN", "host": "Si", "guest": "Sm", "share": 0.5, "nitrogen": 0}, "what": "one periodic stack of amorphous Si₂Sm₂O₇ and GaN(0001), with two interfaces", "formula": "Ga120Sm20H18N120O79Si20", "method": "Quenched from the melt with the learned potential PET-MAD, and partly relaxed in r²SCAN (our DFT code) with the channel's inner planes held. The barriers use this stack's line-up, HSE06 edges for the channel, and dielectric-dependent PBE0 edges for the vibrating glass. The channel is two mirrored halves, whose backs are capped with hydrogen and face each other across a gap.", "check_against_measurements": {"summary": "Barriers for holes were compared with 18 photoemission values from three groups, mostly of simple oxides on GaN. A change of insulator within one group's values was 0.63 eV off, against 1.03 eV for predicting no change, but among the metal oxides alone it was hardly better than predicting no change. Barriers for electrons failed the same check (1.6 eV off, no better than no change), and oxynitrides, the interface's own dipole and the other properties are unchecked.", "properties": {"barrier for holes": {"bar": "missed, with an error in a change of 0.63 eV, where 0.5 was allowed and predicting no change gives 1.03", "least_change_taken_as_resolved": "0.65 eV"}}, "failed": {"barrier for electrons": "an error in a change of 1.63 eV, against a bar of 0.50 and 1.60 for predicting no change"}}, "known_limit": "Against 12 measured cases on GaN and SiC, ten of this method's conduction edges were within about 0.8 eV, as often high as low. MgO's was about 3 eV too low, and that of an oxide of Al and Ti 1.5 eV too high. So a change in the barrier for electrons between insulators was no better than predicting none. Where our DFT code holds a lanthanide's 4f shell in the core, it uses pslibrary's PAW files with an added f projector. That projector was set by agreement with VASP, so a repeat in VASP isn't wholly independent.", "caveats": ["The learned potential treated Sm as Y. DFT has Sm with its 4f shell in the core, so the edges leave out any 4f levels.", "By our own rule, a cell is partly crystallised if its cations' strongest Bragg peak is over half a perfect crystal's. Glassy ones have 0.15 to 0.4 of it, and some lie between.", "The hybrid's gaps of these glasses can miss those of real films by about 2 eV either way. Silica's is 9.9 eV against a measured 8.9 (Afanas'ev and Stesmans, 2000), and MgO's barriers on GaN are 2.3 eV for holes and 0.1 for electrons, against a measured 1.2 and 2.8 (Supardan and colleagues, 2019)."], "against_photoemission": "This very pair wasn't compared. In the check's SiO₂ on GaN, the barrier for holes is within 0.1 eV of the median of 2 series of measurements (whose values span 1.2 eV). This design may miss by another amount.", "quench_ps": 13.8, "partly_crystallised": false, "strongest_bragg_peak_of_the_cations": 0.211, "barriers_ev": {"electrons": 2.6, "holes": 1.267}, "r2scan_gap_at_one_k_point_ev": 2.14, "largest_force_left_ev_angstrom": 0.051, "structure_from_learned_potential": {"lattice_angstrom": [[9.567, 5.524, 0.0], [-9.567, 5.524, 0.0], [0.0, 0.0, 46.288]], "sites_fractional": [["Ga", 0.0058, 0.5065, 0.6069], ["Ga", 0.1681, 0.8364, 0.6062], ["Ga", 0.9983, 0.9982, 0.6072], ["Ga", 0.1644, 0.333, 0.6033], ["Ga", 0.3351, 0.6708, 0.6063], ["Ga", 0.332, 0.1631, 0.6022], ["Ga", 0.4929, 0.4959, 0.6077], ["Ga", 0.6758, 0.8385, 0.6066], ["Ga", 0.5036, 0.0011, 0.6046], ["Ga", 0.6627, 0.3313, 0.6077], ["Ga", 0.8363, 0.6686, 0.6055], ["Ga", 0.8376, 0.1767, 0.6065], ["N", 0.1695, 0.6708, 0.592], ["N", 0.3353, 0.996, 0.5906], ["N", 0.1644, 0.1646, 0.5919], ["N", 0.3326, 0.5034, 0.5923], ["N", 0.5058, 0.8344, 0.5933], ["N", 0.4991, 0.3357, 0.5921], ["N", 0.6627, 0.6639, 0.5936], ["N", 0.837, 0.0075, 0.5925], ["N", 0.6684, 0.1698, 0.5918], ["N", 0.833, 0.4974, 0.5943], ["N", 0.0034, 0.8357, 0.5914], ["N", 0.002, 0.3403, 0.5916], ["Ga", 0.1669, 0.6672, 0.5501], ["Ga", 0.3332, 0.9983, 0.5491], ["Ga", 0.1653, 0.1653, 0.5496], ["Ga", 0.334, 0.501, 0.55], ["Ga", 0.501, 0.8334, 0.5503], ["Ga", 0.5009, 0.3346, 0.55], ["Ga", 0.6657, 0.6661, 0.5508], ["Ga", 0.8341, 0.0013, 0.5504], ["Ga", 0.6673, 0.1676, 0.55], ["Ga", 0.8332, 0.4991, 0.5509], ["Ga", 0.001, 0.8341, 0.5499], ["Ga", 0.9997, 0.3344, 0.5497], ["N", 0.0, 0.5, 0.5362], ["N", 0.1667, 0.8333, 0.5362], ["N", 0.0, 0.0, 0.5362], ["N", 0.1667, 0.3333, 0.5362], ["N", 0.3333, 0.6667, 0.5362], ["N", 0.3333, 0.1667, 0.5362], ["N", 0.5, 0.5, 0.5362], ["N", 0.6667, 0.8333, 0.5362], ["N", 0.5, 0.0, 0.5362], ["N", 0.6667, 0.3333, 0.5362], ["N", 0.8333, 0.6667, 0.5362], ["N", 0.8333, 0.1667, 0.5362], ["Ga", 0.0, 0.5, 0.4939], ["Ga", 0.1667, 0.8333, 0.4939], ["Ga", 0.0, 0.0, 0.4939], ["Ga", 0.1667, 0.3333, 0.4939], ["Ga", 0.3333, 0.6667, 0.4939], ["Ga", 0.3333, 0.1667, 0.4939], ["Ga", 0.5, 0.5, 0.4939], ["Ga", 0.6667, 0.8333, 0.4939], ["Ga", 0.5, 0.0, 0.4939], ["Ga", 0.6667, 0.3333, 0.4939], ["Ga", 0.8333, 0.6667, 0.4939], ["Ga", 0.8333, 0.1667, 0.4939], ["N", 0.1667, 0.6667, 0.4801], ["N", 0.3333, 1.0, 0.4801], ["N", 0.1667, 0.1667, 0.4801], ["N", 0.3333, 0.5, 0.4801], ["N", 0.5, 0.8333, 0.4801], ["N", 0.5, 0.3333, 0.4801], ["N", 0.6667, 0.6667, 0.4801], ["N", 0.8333, 1.0, 0.4801], ["N", 0.6667, 0.1667, 0.4801], ["N", 0.8333, 0.5, 0.4801], ["N", 0.0, 0.8333, 0.4801], ["N", 1.0, 0.3333, 0.4801], ["Ga", 0.1667, 0.6667, 0.4378], ["Ga", 0.3333, 1.0, 0.4378], ["Ga", 0.1667, 0.1667, 0.4378], ["Ga", 0.3333, 0.5, 0.4378], ["Ga", 0.5, 0.8333, 0.4378], ["Ga", 0.5, 0.3333, 0.4378], ["Ga", 0.6667, 0.6667, 0.4378], ["Ga", 0.8333, 1.0, 0.4378], ["Ga", 0.6667, 0.1667, 0.4378], ["Ga", 0.8333, 0.5, 0.4378], ["Ga", 0.0, 0.8333, 0.4378], ["Ga", 1.0, 0.3333, 0.4378], ["N", 0.0, 0.5, 0.424], ["N", 0.1667, 0.8333, 0.424], ["N", 0.0, 0.0, 0.424], ["N", 0.1667, 0.3333, 0.424], ["N", 0.3333, 0.6667, 0.424], ["N", 0.3333, 0.1667, 0.424], ["N", 0.5, 0.5, 0.424], ["N", 0.6667, 0.8333, 0.424], ["N", 0.5, 0.0, 0.424], ["N", 0.6667, 0.3333, 0.424], ["N", 0.8333, 0.6667, 0.424], ["N", 0.8333, 0.1667, 0.424], ["Ga", 0.0, 0.5, 0.3817], ["Ga", 0.1667, 0.8333, 0.3817], ["Ga", 0.0, 0.0, 0.3817], ["Ga", 0.1667, 0.3333, 0.3817], ["Ga", 0.3333, 0.6667, 0.3817], ["Ga", 0.3333, 0.1667, 0.3817], ["Ga", 0.5, 0.5, 0.3817], ["Ga", 0.6667, 0.8333, 0.3817], ["Ga", 0.5, 0.0, 0.3817], ["Ga", 0.6667, 0.3333, 0.3817], ["Ga", 0.8333, 0.6667, 0.3817], ["Ga", 0.8333, 0.1667, 0.3817], ["N", 0.1667, 0.6667, 0.3679], ["N", 0.3333, 1.0, 0.3679], ["N", 0.1667, 0.1667, 0.3679], ["N", 0.3333, 0.5, 0.3679], ["N", 0.5, 0.8333, 0.3679], ["N", 0.5, 0.3333, 0.3679], ["N", 0.6667, 0.6667, 0.3679], ["N", 0.8333, 1.0, 0.3679], ["N", 0.6667, 0.1667, 0.3679], ["N", 0.8333, 0.5, 0.3679], ["N", 0.0, 0.8333, 0.3679], ["N", 1.0, 0.3333, 0.3679], ["H", 0.3333, 1.0, 0.3459], ["H", 0.1667, 0.1667, 0.3459], ["H", 0.3333, 0.5, 0.3459], ["H", 0.5, 0.8333, 0.3459], ["H", 0.6667, 0.6667, 0.3459], ["H", 0.6667, 0.1667, 0.3459], ["H", 0.8333, 0.5, 0.3459], ["H", 0.0, 0.8333, 0.3459], ["H", 1.0, 0.3333, 0.3459], ["Ga", 0.0171, 0.5062, 0.996], ["Ga", 0.172, 0.8388, 0.0075], ["Ga", 0.0065, 0.007, 0.0017], ["Ga", 0.1744, 0.3499, 0.9944], ["Ga", 0.3275, 0.6552, 0.0001], ["Ga", 0.3419, 0.1742, 0.9976], ["Ga", 0.504, 0.5043, 0.0001], ["Ga", 0.6729, 0.8327, 0.9998], ["Ga", 0.5033, 0.9964, 0.9977], ["Ga", 0.6733, 0.3396, 0.0015], ["Ga", 0.8385, 0.6678, 0.0012], ["Ga", 0.8407, 0.1679, 0.0008], ["N", 0.1691, 0.673, 0.0151], ["N", 0.3412, 0.0048, 0.013], ["N", 0.1753, 0.1746, 0.0122], ["N", 0.3375, 0.4966, 0.0151], ["N", 0.4995, 0.8272, 0.0119], ["N", 0.5056, 0.3384, 0.0137], ["N", 0.6733, 0.6681, 0.0144], ["N", 0.8349, 0.9996, 0.0146], ["N", 0.6688, 0.1656, 0.0122], ["N", 0.8448, 0.5047, 0.0141], ["N", 0.0039, 0.838, 0.0139], ["N", 0.0048, 0.337, 0.0127], ["Ga", 0.166, 0.6649, 0.057], ["Ga", 0.3366, 0.0031, 0.0563], ["Ga", 0.1694, 0.1701, 0.0547], ["Ga", 0.3329, 0.498, 0.0561], ["Ga", 0.4995, 0.8318, 0.0551], ["Ga", 0.5004, 0.3345, 0.0558], ["Ga", 0.6666, 0.6662, 0.0562], ["Ga", 0.833, 0.9998, 0.0565], ["Ga", 0.6673, 0.1666, 0.0554], ["Ga", 0.8359, 0.5007, 0.0557], ["Ga", 0.9988, 0.8337, 0.0571], ["Ga", 0.0022, 0.335, 0.055], ["N", 0.0, 0.5, 0.0699], ["N", 0.1667, 0.8333, 0.0699], ["N", 0.0, 0.0, 0.0699], ["N", 0.1667, 0.3333, 0.0699], ["N", 0.3333, 0.6667, 0.0699], ["N", 0.3333, 0.1667, 0.0699], ["N", 0.5, 0.5, 0.0699], ["N", 0.6667, 0.8333, 0.0699], ["N", 0.5, 0.0, 0.0699], ["N", 0.6667, 0.3333, 0.0699], ["N", 0.8333, 0.6667, 0.0699], ["N", 0.8333, 0.1667, 0.0699], ["Ga", 0.0, 0.5, 0.1122], ["Ga", 0.1667, 0.8333, 0.1122], ["Ga", 0.0, 0.0, 0.1122], ["Ga", 0.1667, 0.3333, 0.1122], ["Ga", 0.3333, 0.6667, 0.1122], ["Ga", 0.3333, 0.1667, 0.1122], ["Ga", 0.5, 0.5, 0.1122], ["Ga", 0.6667, 0.8333, 0.1122], ["Ga", 0.5, 0.0, 0.1122], ["Ga", 0.6667, 0.3333, 0.1122], ["Ga", 0.8333, 0.6667, 0.1122], ["Ga", 0.8333, 0.1667, 0.1122], ["N", 0.1667, 0.6667, 0.126], ["N", 0.3333, 1.0, 0.126], ["N", 0.1667, 0.1667, 0.126], ["N", 0.3333, 0.5, 0.126], ["N", 0.5, 0.8333, 0.126], ["N", 0.5, 0.3333, 0.126], ["N", 0.6667, 0.6667, 0.126], ["N", 0.8333, 1.0, 0.126], ["N", 0.6667, 0.1667, 0.126], ["N", 0.8333, 0.5, 0.126], ["N", 0.0, 0.8333, 0.126], ["N", 1.0, 0.3333, 0.126], ["Ga", 0.1667, 0.6667, 0.1683], ["Ga", 0.3333, 1.0, 0.1683], ["Ga", 0.1667, 0.1667, 0.1683], ["Ga", 0.3333, 0.5, 0.1683], ["Ga", 0.5, 0.8333, 0.1683], ["Ga", 0.5, 0.3333, 0.1683], ["Ga", 0.6667, 0.6667, 0.1683], ["Ga", 0.8333, 1.0, 0.1683], ["Ga", 0.6667, 0.1667, 0.1683], ["Ga", 0.8333, 0.5, 0.1683], ["Ga", 0.0, 0.8333, 0.1683], ["Ga", 1.0, 0.3333, 0.1683], ["N", 0.0, 0.5, 0.1822], ["N", 0.1667, 0.8333, 0.1822], ["N", 0.0, 0.0, 0.1822], ["N", 0.1667, 0.3333, 0.1822], ["N", 0.3333, 0.6667, 0.1822], ["N", 0.3333, 0.1667, 0.1822], ["N", 0.5, 0.5, 0.1822], ["N", 0.6667, 0.8333, 0.1822], ["N", 0.5, 0.0, 0.1822], ["N", 0.6667, 0.3333, 0.1822], ["N", 0.8333, 0.6667, 0.1822], ["N", 0.8333, 0.1667, 0.1822], ["Ga", 0.0, 0.5, 0.2244], ["Ga", 0.1667, 0.8333, 0.2244], ["Ga", 0.0, 0.0, 0.2244], ["Ga", 0.1667, 0.3333, 0.2244], ["Ga", 0.3333, 0.6667, 0.2244], ["Ga", 0.3333, 0.1667, 0.2244], ["Ga", 0.5, 0.5, 0.2244], ["Ga", 0.6667, 0.8333, 0.2244], ["Ga", 0.5, 0.0, 0.2244], ["Ga", 0.6667, 0.3333, 0.2244], ["Ga", 0.8333, 0.6667, 0.2244], ["Ga", 0.8333, 0.1667, 0.2244], ["N", 0.1667, 0.6667, 0.2383], ["N", 0.3333, 1.0, 0.2383], ["N", 0.1667, 0.1667, 0.2383], ["N", 0.3333, 0.5, 0.2383], ["N", 0.5, 0.8333, 0.2383], ["N", 0.5, 0.3333, 0.2383], ["N", 0.6667, 0.6667, 0.2383], ["N", 0.8333, 1.0, 0.2383], ["N", 0.6667, 0.1667, 0.2383], ["N", 0.8333, 0.5, 0.2383], ["N", 0.0, 0.8333, 0.2383], ["N", 1.0, 0.3333, 0.2383], ["H", 0.3333, 1.0, 0.2603], ["H", 0.1667, 0.1667, 0.2603], ["H", 0.3333, 0.5, 0.2603], ["H", 0.5, 0.8333, 0.2603], ["H", 0.6667, 0.6667, 0.2603], ["H", 0.6667, 0.1667, 0.2603], ["H", 0.8333, 0.5, 0.2603], ["H", 0.0, 0.8333, 0.2603], ["H", 1.0, 0.3333, 0.2603], ["O", 0.9756, 0.094, 0.9134], ["Sm", 0.7643, 0.6787, 0.7215], ["Sm", 0.5909, 0.0725, 0.8721], ["Sm", 0.7605, 0.1044, 0.8088], ["Sm", 0.482, 0.6606, 0.6825], ["O", 0.8485, 0.2177, 0.6453], ["O", 0.9861, 0.7281, 0.8374], ["O", 0.6974, 0.373, 0.9623], ["O", 0.5592, 0.6131, 0.7844], ["O", 0.5196, 0.5681, 0.7265], ["O", 0.2646, 0.2335, 0.6824], ["Si", 0.9452, 0.1987, 0.7299], ["O", 0.9926, 0.0054, 0.9618], ["O", 0.452, 0.49, 0.8581], ["Sm", 0.5975, 0.9312, 0.7464], ["Si", 0.0577, 0.8538, 0.8613], ["Si", 0.6569, 0.3458, 0.827], ["O", 0.4045, 0.9458, 0.7321], ["O", 0.9059, 0.1313, 0.6973], ["Sm", 0.2232, 0.7383, 0.7445], ["O", 0.0807, 0.1942, 0.7411], ["O", 0.6921, 0.8127, 0.9601], ["O", 0.6837, 0.6769, 0.6799], ["O", 0.2672, 0.0192, 0.9167], ["O", 0.723, 0.5126, 0.838], ["Si", 0.8292, 0.8067, 0.662], ["O", 0.1915, 0.6906, 0.695], ["O", 0.4881, 0.5408, 0.9619], ["O", 0.8496, 0.6667, 0.96], ["O", 0.6447, 0.1438, 0.713], ["O", 0.4041, 0.6942, 0.7551], ["Sm", 0.7525, 0.2956, 0.7519], ["O", 0.8243, 0.1235, 0.7545], ["Si", 0.4822, 0.1026, 0.7197], ["O", 0.9563, 0.3406, 0.9081], ["O", 0.1502, 0.3186, 0.6432], ["O", 0.7127, 0.8608, 0.6469], ["O", 0.9588, 0.823, 0.8884], ["O", 0.3318, 0.6935, 0.6469], ["O", 0.3318, 0.4164, 0.766], ["Si", 0.5674, 0.6769, 0.9422], ["O", 0.6488, 0.6601, 0.9147], ["Sm", 0.151, 0.9953, 0.6789], ["Si", 0.355, 0.5661, 0.8604], ["Si", 0.2849, 0.3665, 0.6644], ["O", 0.7764, 0.821, 0.7588], ["O", 0.2938, 0.8469, 0.7875], ["O", 0.8647, 0.1574, 0.9607], ["O", 0.7994, 0.5113, 0.7393], ["Sm", 0.5924, 0.4457, 0.8891], ["O", 0.787, 0.4863, 0.9141], ["O", 0.4386, 0.7351, 0.8617], ["Sm", 0.1447, 0.5293, 0.9256], ["Sm", 0.0184, 0.2433, 0.8765], ["O", 0.9534, 0.3478, 0.7233], ["O", 0.8479, 0.6096, 0.7899], ["O", 0.9805, 0.9649, 0.6463], ["Si", 0.4761, 0.146, 0.6548], ["O", 0.4145, 0.9057, 0.903], ["O", 0.0046, 0.7675, 0.7469], ["O", 0.3022, 0.5472, 0.8254], ["O", 0.5497, 0.1823, 0.9136], ["Si", 0.8248, 0.5176, 0.9474], ["Sm", 0.7051, 0.0377, 0.6739], ["Si", 0.9303, 0.6114, 0.7611], ["Sm", 0.3031, 0.2666, 0.7294], ["O", 0.5191, 0.0104, 0.8279], ["O", 0.4318, 0.4677, 0.6473], ["O", 0.5175, 0.0266, 0.6452], ["O", 0.3299, 0.1202, 0.6406], ["O", 0.1387, 0.2872, 0.9557], ["O", 0.6073, 0.2952, 0.6463], ["O", 0.4646, 0.7397, 0.9328], ["Sm", 0.4119, 0.0717, 0.7919], ["O", 0.0402, 0.5612, 0.7645], ["O", 0.1779, 0.8238, 0.6471], ["O", 0.7575, 0.3166, 0.8058], ["O", 0.6012, 0.0967, 0.7732], ["O", 0.2046, 0.101, 0.7933], ["O", 0.2636, 0.4604, 0.6889], ["Si", 0.4032, 0.1732, 0.9259], ["O", 0.5083, 0.2997, 0.8104], ["O", 0.922, 0.8519, 0.6931], ["O", 0.5159, 0.9816, 0.9585], ["O", 0.2045, 0.5418, 0.9718], ["Si", 0.4474, 0.5732, 0.7569], ["O", 0.8535, 0.6947, 0.6435], ["Sm", 0.8689, 0.8439, 0.9261], ["O", 0.7757, 0.7607, 0.818], ["Si", 0.8369, 0.6544, 0.8222], ["O", 0.5901, 0.8618, 0.7024], ["O", 0.9589, 0.4982, 0.9567], ["O", 0.6212, 0.2791, 0.8591], ["Si", 0.2524, 0.8748, 0.9043], ["O", 0.1512, 0.2463, 0.8335], ["Si", 0.1901, 0.6917, 0.6605], ["Sm", 0.029, 0.9807, 0.7584], ["O", 0.404, 0.3014, 0.9094], ["O", 0.9485, 0.0447, 0.8007], ["O", 0.4192, 0.1073, 0.688], ["Si", 0.6947, 0.771, 0.79], ["O", 0.8115, 0.1412, 0.8541], ["O", 0.4822, 0.22, 0.7411], ["O", 0.2069, 0.8666, 0.87], ["O", 0.3918, 0.177, 0.9606], ["Si", 0.9992, 0.1455, 0.9468], ["Sm", 0.0136, 0.3583, 0.676], ["Si", 0.0924, 0.095, 0.8184], ["O", 0.0552, 0.5422, 0.6472], ["Si", 0.5208, 0.9085, 0.9286], ["O", 0.0843, 0.9943, 0.8446], ["Sm", 0.3612, 0.3888, 0.8145], ["Sm", 0.7586, 0.2411, 0.9313], ["O", 0.6281, 0.8707, 0.7957], ["Sm", 0.4043, 0.7798, 0.817], ["O", 0.1608, 0.7326, 0.9212], ["O", 0.2229, 0.4803, 0.8827], ["O", 0.1913, 0.0404, 0.7257], ["O", 0.6695, 0.0109, 0.913]]}, "structure_after_r2scan": {"lattice_angstrom": [[9.567, 5.524, 0.0], [-9.567, 5.524, 0.0], [0.0, 0.0, 46.288]], "sites_fractional": [["Ga", 0.0031, 0.505, 0.6053], ["Ga", 0.1662, 0.8359, 0.6051], ["Ga", 0.9948, 0.9962, 0.607], ["Ga", 0.1618, 0.3312, 0.6031], ["Ga", 0.3322, 0.6695, 0.6051], ["Ga", 0.3306, 0.1622, 0.6024], ["Ga", 0.49, 0.4929, 0.6073], ["Ga", 0.6721, 0.8353, 0.606], ["Ga", 0.5013, 0.0006, 0.6048], ["Ga", 0.6618, 0.3305, 0.6075], ["Ga", 0.8346, 0.6666, 0.6052], ["Ga", 0.836, 0.1765, 0.6063], ["N", 0.1677, 0.6705, 0.5911], ["N", 0.3342, 0.9959, 0.5904], ["N", 0.1626, 0.1627, 0.5919], ["N", 0.3303, 0.5017, 0.592], ["N", 0.5035, 0.834, 0.593], ["N", 0.4975, 0.334, 0.5919], ["N", 0.6606, 0.6615, 0.5933], ["N", 0.8338, 0.0058, 0.5924], ["N", 0.6661, 0.1685, 0.5917], ["N", 0.8306, 0.4962, 0.5935], ["N", 0.001, 0.8347, 0.5911], ["N", 0.0006, 0.339, 0.591], ["Ga", 0.1668, 0.6674, 0.5495], ["Ga", 0.3333, 0.9985, 0.5491], ["Ga", 0.1652, 0.1651, 0.5497], ["Ga", 0.3336, 0.5007, 0.5499], ["Ga", 0.5009, 0.8338, 0.5502], ["Ga", 0.5007, 0.3344, 0.55], ["Ga", 0.6653, 0.6656, 0.5506], ["Ga", 0.8339, 0.0014, 0.5504], ["Ga", 0.667, 0.1674, 0.5501], ["Ga", 0.8326, 0.4989, 0.5506], ["Ga", 0.0007, 0.8341, 0.5497], ["Ga", 0.9994, 0.334, 0.5495], ["N", 0.0, 0.5, 0.5362], ["N", 0.1667, 0.8333, 0.5362], ["N", 0.0, 0.0, 0.5362], ["N", 0.1667, 0.3333, 0.5362], ["N", 0.3333, 0.6667, 0.5362], ["N", 0.3333, 0.1667, 0.5362], ["N", 0.5, 0.5, 0.5362], ["N", 0.6667, 0.8333, 0.5362], ["N", 0.5, 0.0, 0.5362], ["N", 0.6667, 0.3333, 0.5362], ["N", 0.8333, 0.6667, 0.5362], ["N", 0.8333, 0.1667, 0.5362], ["Ga", 0.0, 0.5, 0.4939], ["Ga", 0.1667, 0.8333, 0.4939], ["Ga", 0.0, 0.0, 0.4939], ["Ga", 0.1667, 0.3333, 0.4939], ["Ga", 0.3333, 0.6667, 0.4939], ["Ga", 0.3333, 0.1667, 0.4939], ["Ga", 0.5, 0.5, 0.4939], ["Ga", 0.6667, 0.8333, 0.4939], ["Ga", 0.5, 0.0, 0.4939], ["Ga", 0.6667, 0.3333, 0.4939], ["Ga", 0.8333, 0.6667, 0.4939], ["Ga", 0.8333, 0.1667, 0.4939], ["N", 0.1667, 0.6667, 0.4801], ["N", 0.3333, 1.0, 0.4801], ["N", 0.1667, 0.1667, 0.4801], ["N", 0.3333, 0.5, 0.4801], ["N", 0.5, 0.8333, 0.4801], ["N", 0.5, 0.3333, 0.4801], ["N", 0.6667, 0.6667, 0.4801], ["N", 0.8333, 1.0, 0.4801], ["N", 0.6667, 0.1667, 0.4801], ["N", 0.8333, 0.5, 0.4801], ["N", 0.0, 0.8333, 0.4801], ["N", 1.0, 0.3333, 0.4801], ["Ga", 0.1667, 0.6667, 0.4378], ["Ga", 0.3333, 1.0, 0.4378], ["Ga", 0.1667, 0.1667, 0.4378], ["Ga", 0.3333, 0.5, 0.4378], ["Ga", 0.5, 0.8333, 0.4378], ["Ga", 0.5, 0.3333, 0.4378], ["Ga", 0.6667, 0.6667, 0.4378], ["Ga", 0.8333, 1.0, 0.4378], ["Ga", 0.6667, 0.1667, 0.4378], ["Ga", 0.8333, 0.5, 0.4378], ["Ga", 0.0, 0.8333, 0.4378], ["Ga", 1.0, 0.3333, 0.4378], ["N", 0.0, 0.5, 0.424], ["N", 0.1667, 0.8333, 0.424], ["N", 0.0, 0.0, 0.424], ["N", 0.1667, 0.3333, 0.424], ["N", 0.3333, 0.6667, 0.424], ["N", 0.3333, 0.1667, 0.424], ["N", 0.5, 0.5, 0.424], ["N", 0.6667, 0.8333, 0.424], ["N", 0.5, 0.0, 0.424], ["N", 0.6667, 0.3333, 0.424], ["N", 0.8333, 0.6667, 0.424], ["N", 0.8333, 0.1667, 0.424], ["Ga", 0.0, 0.5, 0.3817], ["Ga", 0.1667, 0.8333, 0.3817], ["Ga", 0.0, 0.0, 0.3817], ["Ga", 0.1667, 0.3333, 0.3817], ["Ga", 0.3333, 0.6667, 0.3817], ["Ga", 0.3333, 0.1667, 0.3817], ["Ga", 0.5, 0.5, 0.3817], ["Ga", 0.6667, 0.8333, 0.3817], ["Ga", 0.5, 0.0, 0.3817], ["Ga", 0.6667, 0.3333, 0.3817], ["Ga", 0.8333, 0.6667, 0.3817], ["Ga", 0.8333, 0.1667, 0.3817], ["N", 0.1667, 0.6667, 0.3679], ["N", 0.3333, 1.0, 0.3679], ["N", 0.1667, 0.1667, 0.3679], ["N", 0.3333, 0.5, 0.3679], ["N", 0.5, 0.8333, 0.3679], ["N", 0.5, 0.3333, 0.3679], ["N", 0.6667, 0.6667, 0.3679], ["N", 0.8333, 1.0, 0.3679], ["N", 0.6667, 0.1667, 0.3679], ["N", 0.8333, 0.5, 0.3679], ["N", 0.0, 0.8333, 0.3679], ["N", 1.0, 0.3333, 0.3679], ["H", 0.3333, 1.0, 0.3459], ["H", 0.1667, 0.1667, 0.3459], ["H", 0.3333, 0.5, 0.3459], ["H", 0.5, 0.8333, 0.3459], ["H", 0.6667, 0.6667, 0.3459], ["H", 0.6667, 0.1667, 0.3459], ["H", 0.8333, 0.5, 0.3459], ["H", 0.0, 0.8333, 0.3459], ["H", 1.0, 0.3333, 0.3459], ["Ga", 0.0119, 0.5026, 0.9973], ["Ga", 0.1691, 0.8375, 0.0074], ["Ga", 0.0032, 0.0049, 0.0023], ["Ga", 0.1705, 0.3491, 0.9946], ["Ga", 0.3239, 0.6529, 0.0011], ["Ga", 0.3366, 0.1717, 0.9984], ["Ga", 0.5011, 0.5012, 0.001], ["Ga", 0.6695, 0.8301, 0.0004], ["Ga", 0.4986, 0.9931, 0.9996], ["Ga", 0.6691, 0.3362, 0.0023], ["Ga", 0.8347, 0.6648, 0.0019], ["Ga", 0.8366, 0.1652, 0.0015], ["N", 0.1657, 0.6717, 0.0155], ["N", 0.3376, 0.0035, 0.0138], ["N", 0.1713, 0.1729, 0.0128], ["N", 0.3353, 0.4947, 0.0156], ["N", 0.4968, 0.8243, 0.0128], ["N", 0.5019, 0.335, 0.0142], ["N", 0.6703, 0.6659, 0.0149], ["N", 0.8315, 0.997, 0.0151], ["N", 0.6657, 0.1631, 0.0128], ["N", 0.8404, 0.5017, 0.0148], ["N", 0.0006, 0.8356, 0.0142], ["N", 0.0009, 0.3338, 0.0134], ["Ga", 0.1657, 0.6651, 0.0571], ["Ga", 0.3357, 0.0028, 0.0565], ["Ga", 0.1688, 0.17, 0.0548], ["Ga", 0.3326, 0.4976, 0.0564], ["Ga", 0.4993, 0.8313, 0.0555], ["Ga", 0.4998, 0.334, 0.056], ["Ga", 0.6663, 0.666, 0.0564], ["Ga", 0.8325, 0.9995, 0.0566], ["Ga", 0.667, 0.1664, 0.0557], ["Ga", 0.8352, 0.5003, 0.0561], ["Ga", 0.9985, 0.8335, 0.0571], ["Ga", 0.0017, 0.3343, 0.0552], ["N", 0.0, 0.5, 0.0699], ["N", 0.1667, 0.8333, 0.0699], ["N", 0.0, 0.0, 0.0699], ["N", 0.1667, 0.3333, 0.0699], ["N", 0.3333, 0.6667, 0.0699], ["N", 0.3333, 0.1667, 0.0699], ["N", 0.5, 0.5, 0.0699], ["N", 0.6667, 0.8333, 0.0699], ["N", 0.5, 0.0, 0.0699], ["N", 0.6667, 0.3333, 0.0699], ["N", 0.8333, 0.6667, 0.0699], ["N", 0.8333, 0.1667, 0.0699], ["Ga", 0.0, 0.5, 0.1122], ["Ga", 0.1667, 0.8333, 0.1122], ["Ga", 0.0, 0.0, 0.1122], ["Ga", 0.1667, 0.3333, 0.1122], ["Ga", 0.3333, 0.6667, 0.1122], ["Ga", 0.3333, 0.1667, 0.1122], ["Ga", 0.5, 0.5, 0.1122], ["Ga", 0.6667, 0.8333, 0.1122], ["Ga", 0.5, 0.0, 0.1122], ["Ga", 0.6667, 0.3333, 0.1122], ["Ga", 0.8333, 0.6667, 0.1122], ["Ga", 0.8333, 0.1667, 0.1122], ["N", 0.1667, 0.6667, 0.126], ["N", 0.3333, 1.0, 0.126], ["N", 0.1667, 0.1667, 0.126], ["N", 0.3333, 0.5, 0.126], ["N", 0.5, 0.8333, 0.126], ["N", 0.5, 0.3333, 0.126], ["N", 0.6667, 0.6667, 0.126], ["N", 0.8333, 1.0, 0.126], ["N", 0.6667, 0.1667, 0.126], ["N", 0.8333, 0.5, 0.126], ["N", 0.0, 0.8333, 0.126], ["N", 1.0, 0.3333, 0.126], ["Ga", 0.1667, 0.6667, 0.1683], ["Ga", 0.3333, 1.0, 0.1683], ["Ga", 0.1667, 0.1667, 0.1683], ["Ga", 0.3333, 0.5, 0.1683], ["Ga", 0.5, 0.8333, 0.1683], ["Ga", 0.5, 0.3333, 0.1683], ["Ga", 0.6667, 0.6667, 0.1683], ["Ga", 0.8333, 1.0, 0.1683], ["Ga", 0.6667, 0.1667, 0.1683], ["Ga", 0.8333, 0.5, 0.1683], ["Ga", 0.0, 0.8333, 0.1683], ["Ga", 1.0, 0.3333, 0.1683], ["N", 0.0, 0.5, 0.1822], ["N", 0.1667, 0.8333, 0.1822], ["N", 0.0, 0.0, 0.1822], ["N", 0.1667, 0.3333, 0.1822], ["N", 0.3333, 0.6667, 0.1822], ["N", 0.3333, 0.1667, 0.1822], ["N", 0.5, 0.5, 0.1822], ["N", 0.6667, 0.8333, 0.1822], ["N", 0.5, 0.0, 0.1822], ["N", 0.6667, 0.3333, 0.1822], ["N", 0.8333, 0.6667, 0.1822], ["N", 0.8333, 0.1667, 0.1822], ["Ga", 0.0, 0.5, 0.2244], ["Ga", 0.1667, 0.8333, 0.2244], ["Ga", 0.0, 0.0, 0.2244], ["Ga", 0.1667, 0.3333, 0.2244], ["Ga", 0.3333, 0.6667, 0.2244], ["Ga", 0.3333, 0.1667, 0.2244], ["Ga", 0.5, 0.5, 0.2244], ["Ga", 0.6667, 0.8333, 0.2244], ["Ga", 0.5, 0.0, 0.2244], ["Ga", 0.6667, 0.3333, 0.2244], ["Ga", 0.8333, 0.6667, 0.2244], ["Ga", 0.8333, 0.1667, 0.2244], ["N", 0.1667, 0.6667, 0.2383], ["N", 0.3333, 1.0, 0.2383], ["N", 0.1667, 0.1667, 0.2383], ["N", 0.3333, 0.5, 0.2383], ["N", 0.5, 0.8333, 0.2383], ["N", 0.5, 0.3333, 0.2383], ["N", 0.6667, 0.6667, 0.2383], ["N", 0.8333, 1.0, 0.2383], ["N", 0.6667, 0.1667, 0.2383], ["N", 0.8333, 0.5, 0.2383], ["N", 0.0, 0.8333, 0.2383], ["N", 1.0, 0.3333, 0.2383], ["H", 0.3333, 1.0, 0.2603], ["H", 0.1667, 0.1667, 0.2603], ["H", 0.3333, 0.5, 0.2603], ["H", 0.5, 0.8333, 0.2603], ["H", 0.6667, 0.6667, 0.2603], ["H", 0.6667, 0.1667, 0.2603], ["H", 0.8333, 0.5, 0.2603], ["H", 0.0, 0.8333, 0.2603], ["H", 1.0, 0.3333, 0.2603], ["O", 0.9608, 0.0847, 0.9148], ["Sm", 0.7461, 0.6721, 0.7218], ["Sm", 0.553, 0.0377, 0.8727], ["Sm", 0.7558, 0.0926, 0.812], ["Sm", 0.4753, 0.6573, 0.6803], ["O", 0.8477, 0.2213, 0.6446], ["O", 0.9846, 0.7236, 0.8343], ["O", 0.6853, 0.365, 0.9631], ["O", 0.5437, 0.6016, 0.7851], ["O", 0.499, 0.5597, 0.7272], ["O", 0.2577, 0.2272, 0.682], ["Si", 0.9513, 0.1969, 0.7296], ["O", 0.9849, 0.9997, 0.9628], ["O", 0.4495, 0.4979, 0.8593], ["Sm", 0.6018, 0.9222, 0.7476], ["Si", 0.0513, 0.8439, 0.8595], ["Si", 0.6558, 0.3369, 0.8295], ["O", 0.4087, 0.9415, 0.7301], ["O", 0.9156, 0.1367, 0.6967], ["Sm", 0.2065, 0.7388, 0.7432], ["O", 0.0875, 0.1935, 0.7401], ["O", 0.6812, 0.8061, 0.9609], ["O", 0.6734, 0.656, 0.6776], ["O", 0.2379, 0.0091, 0.9171], ["O", 0.7262, 0.5036, 0.8408], ["Si", 0.8184, 0.7947, 0.6613], ["O", 0.1761, 0.6785, 0.6927], ["O", 0.4854, 0.5302, 0.9626], ["O", 0.8391, 0.6575, 0.9612], ["O", 0.6523, 0.1406, 0.7134], ["O", 0.3886, 0.6881, 0.7582], ["Sm", 0.7652, 0.2981, 0.7549], ["O", 0.8342, 0.1113, 0.7543], ["Si", 0.4909, 0.1016, 0.7196], ["O", 0.9493, 0.3398, 0.9095], ["O", 0.1425, 0.3118, 0.6426], ["O", 0.6981, 0.8437, 0.6463], ["O", 0.9381, 0.8155, 0.8834], ["O", 0.3255, 0.692, 0.6455], ["O", 0.315, 0.4103, 0.7666], ["Si", 0.5576, 0.6687, 0.9434], ["O", 0.6363, 0.6542, 0.9154], ["Sm", 0.1424, 0.987, 0.6788], ["Si", 0.3494, 0.5703, 0.8613], ["Si", 0.2764, 0.3579, 0.6636], ["O", 0.7624, 0.8126, 0.7615], ["O", 0.2692, 0.8459, 0.7859], ["O", 0.8531, 0.1492, 0.9615], ["O", 0.7858, 0.5038, 0.7387], ["Sm", 0.5761, 0.4334, 0.8904], ["O", 0.7801, 0.4801, 0.9154], ["O", 0.4279, 0.7405, 0.862], ["Sm", 0.1398, 0.531, 0.9267], ["Sm", 0.0096, 0.237, 0.8776], ["O", 0.9598, 0.347, 0.7254], ["O", 0.8231, 0.5946, 0.7898], ["O", 0.967, 0.959, 0.6458], ["Si", 0.4777, 0.1496, 0.655], ["O", 0.3805, 0.8814, 0.9083], ["O", 0.9888, 0.7587, 0.7473], ["O", 0.2875, 0.5395, 0.8273], ["O", 0.5198, 0.1693, 0.9138], ["Si", 0.8164, 0.5091, 0.9487], ["Sm", 0.7095, 0.0356, 0.6737], ["Si", 0.912, 0.6035, 0.7615], ["Sm", 0.3123, 0.2662, 0.7293], ["O", 0.5012, 0.0007, 0.8262], ["O", 0.4232, 0.457, 0.6463], ["O", 0.514, 0.0263, 0.6455], ["O", 0.3314, 0.1225, 0.6408], ["O", 0.1268, 0.2804, 0.9565], ["O", 0.6094, 0.2976, 0.6461], ["O", 0.4455, 0.7232, 0.936], ["Sm", 0.4077, 0.0756, 0.79], ["O", 0.0174, 0.5479, 0.7657], ["O", 0.1774, 0.8263, 0.6459], ["O", 0.7597, 0.3098, 0.8091], ["O", 0.6063, 0.0921, 0.774], ["O", 0.2046, 0.1171, 0.7934], ["O", 0.2568, 0.454, 0.6878], ["Si", 0.3758, 0.163, 0.9262], ["O", 0.5128, 0.3005, 0.8118], ["O", 0.9063, 0.8471, 0.6928], ["O", 0.495, 0.9688, 0.9607], ["O", 0.1991, 0.5357, 0.9735], ["Si", 0.43, 0.5661, 0.7579], ["O", 0.8562, 0.6912, 0.6432], ["Sm", 0.8648, 0.8336, 0.9255], ["O", 0.7592, 0.7434, 0.8203], ["Si", 0.8272, 0.6425, 0.8227], ["O", 0.6082, 0.852, 0.7036], ["O", 0.9479, 0.4885, 0.9588], ["O", 0.6111, 0.2637, 0.8608], ["Si", 0.2236, 0.8621, 0.9072], ["O", 0.1402, 0.239, 0.8358], ["Si", 0.1835, 0.6907, 0.6583], ["Sm", 0.0176, 0.9789, 0.7595], ["O", 0.3733, 0.2895, 0.9096], ["O", 0.9415, 0.0309, 0.8045], ["O", 0.43, 0.121, 0.6887], ["Si", 0.68, 0.7564, 0.7923], ["O", 0.7881, 0.1227, 0.8587], ["O", 0.4874, 0.2123, 0.7425], ["O", 0.1896, 0.8449, 0.8722], ["O", 0.3696, 0.1676, 0.9608], ["Si", 0.9878, 0.1377, 0.948], ["Sm", 0.014, 0.3703, 0.6769], ["Si", 0.092, 0.0923, 0.8198], ["O", 0.0493, 0.5455, 0.6448], ["Si", 0.4974, 0.8912, 0.9317], ["O", 0.1065, 0.9923, 0.8434], ["Sm", 0.3547, 0.3824, 0.8152], ["Sm", 0.7409, 0.229, 0.9302], ["O", 0.6156, 0.8568, 0.7986], ["Sm", 0.38, 0.7672, 0.8144], ["O", 0.1208, 0.7282, 0.9254], ["O", 0.2204, 0.4846, 0.8839], ["O", 0.1908, 0.0278, 0.7268], ["O", 0.6423, 0.9889, 0.915]]}, "definitions": "The barrier for holes is the channel's valence edge less the insulator's, and that for electrons is the insulator's conduction edge less the channel's. By our own rule, the glass's valence edge passes over one filled level for every 20 anions, which in oxides usually puts it 0.2 to 0.7 eV under the highest, and with nitrogen can put it further. Its conduction edge passes over up to as many empty levels that are spread over fewer than ten atoms.", "run_times": ["r²SCAN and HSE06 on the channel's crystal in our DFT code (4 atoms): 11 s on 16 vCPUs (Intel Xeon).", "melt, quench and vibrations of the glass with PET-MAD, 6 runs (110 atoms): 1,749 to 2,078 s each on 4 vCPUs (AMD EPYC).", "r²SCAN relaxation of the glass in our DFT code, 6 runs (110 atoms): 252 to 716 s each on 16 vCPUs (Intel Xeon).", "levels of the glass in our DFT code, once with HSE06 and twice with dielectric-dependent PBE0, 6 runs (110 atoms): 326 to 575 s each on 16 vCPUs (Intel Xeon).", "melt and quench of the insulator on the channel with PET-MAD, 10 runs (287 atoms): 1,503 to 2,145 s each on 16 vCPUs (AMD EPYC).", "r²SCAN relaxation of the stack in our DFT code, 10 runs (377 atoms): 416 to 1,631 s each on 16 vCPUs (Intel Xeon)."]}